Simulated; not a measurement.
{"formula": "Cs2CuBr3", "space_group": "C2/c", "property": "spin–orbit splittings at the band edges", "method": {"name": "r²SCAN with spin–orbit coupling", "program": "dft", "known_error": "In our tests on 11 semiconductors with no atom heavier than tellurium, r²SCAN's split-off energies were typically 5% under the measured ones (in Carrier and Wei, arXiv:cond-mat/0403409), while its gaps are usually too narrow, and its spin splittings have had only one test against measurement (Sakano et al., arXiv:1205.3005)."}, "notes": ["The bands, and so the gap, were made self-consistent with spin–orbit coupling, with no atom moved.", "The crystal has an inversion, which with time reversal keeps every level twofold, so no band's spins are split.", "The remaining notes are on the crystal's structure and ground state.", "r²SCAN binds monovalent Cu in halides too weakly against divalent Cu and the metal, by 0.3 to 0.5 eV for each Cu atom in our tests against measurement. So it makes the real CuCl, CuBr and CuI unstable, and halides with less Cu too stable.", "r²SCAN+rVV10 puts Cu's and Ag's filled d levels too high, so such a compound's gap is typically 1 to 2 eV too narrow, and can close."], "structure": {"cell": {"a": 11.336, "b": 8.662, "c": 9.633, "beta": 114.62}, "sites": [["Cs", "8f", 0.1515, 0.2034, 0.1579], ["Cu", "4e", 0, 0.5834, 0.25], ["Br", "4e", 0, 0.8567, 0.25], ["Br", "8f", 0.152, 0.4439, 0.4575]], "relaxed_in": "r²SCAN+rVV10", "starting_structure": "a calculated one from the Alexandria database"}, "values": {"r²SCAN_gap_without_the_coupling_eV": 2.88, "r²SCAN_gap_with_the_coupling_eV": 2.85, "valence_top_at": "Γ", "conduction_bottom_at": "Γ", "valence_spin_splitting_meV": 0, "valence_spin_splitting_coefficient_α_eV_Å": 0, "conduction_spin_splitting_meV": 0, "conduction_spin_splitting_coefficient_α_eV_Å": 0}, "ground_state": {"method": "r²SCAN+rVV10", "program": "dft", "energy_above_hull_meV_per_atom": 17, "magnetic_order": "none"}, "notes_on_the_results": {"notes": ["Without the coupling, neither edge is a threefold level that lies clear of the other bands, so no split-off energy is given."]}, "run_times": {"this_property": ["r²SCAN single point (12 atoms, 30 k-points): 13 s on 4 vCPUs (Intel Xeon).", "r²SCAN single point (12 atoms, 128 k-points): 12 s on 16 vCPUs (Intel Xeon).", "r²SCAN single point with band energies (12 atoms, 30 k-points, bands at 78 k-points): 7 s on 16 vCPUs (AMD EPYC).", "r²SCAN single point with band energies (12 atoms, 30 k-points, bands at 5 k-points): 12 s on 4 vCPUs (Intel Xeon).", "r²SCAN+SOC single point with band energies (12 atoms, 30 k-points, with a search for the band edges over many further k-points): 19 s on 16 vCPUs (Intel Xeon).", "Together these used 12 vCPU-minutes."]}}